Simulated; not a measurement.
{"material": "amorphous SiO₂/largely crystalline HfO₂ with an oxide layer of 75% Ra and 25% Dy", "family": "dipole layers between amorphous silica and largely crystalline hafnia", "design": {"dopant": "Ra", "codopant": "Dy", "share": 25}, "added_cations_1e14_per_cm2": {"Dy": 1.81, "Ra": 5.44}, "method": "Learned potentials made this structure. NEP89 quenched the two films, and PET-MAD relaxed them, and then, with every mass set to 25 u, melted the middle of the stack at 5000 K, held it at 3200 K for 4.5 ps, cooled it to 1400 K in 9 ps and then to 100 K, and relaxed it. r²SCAN in our DFT code at 500 eV (PAW, Γ point, dipole correction) then relaxed it for up to 12 steps, towards 0.12 eV/Å. Atoms tagged 0 stayed where the potentials put them, and those tagged 2 moved as one body. The undoped stacks' and crystalline oxides' values were calculated beforehand in our DFT code, with the same PAW files. A threshold shift is the vacuum step of a blank, which is the same stack with a layer of HfO₂, less this stack's. The learned potential is poor for open 4f shells, so it melted Y in place of Dy, and only the DFT relaxation tells the two apart. There Dy is trivalent, with its 4f electrons held in the core, so their levels are left out of the gap.", "check_against_measurements": {"summary": "This method missed its check against measured shifts twice. At first, against the stack with no layer, only three of La, Al, Y, Mg and Sc had the right sign, where four were asked. The blank was brought in after that, and Ti, Ta, Sr and three lanthanides were tried, the last with Y standing in for them in the melt. Differences between layers were then 0.32 V off (root mean square), where 0.25 was allowed and predicting no change gives 0.44. Against the blank, ten of the 11 shifts were too negative, and two of the three measured as positive weren't reproduced. The most negative shift was about twice the largest reported for it, and for the four new elements with negative measured shifts, differences were no better than predicting none. So the check supports a large change's direction, and not its size. Most measured doses are unknown, and two values are inferred from abstracts. The other elements, and the gap, thickness and energy, are unchecked.", "properties": {"threshold shift": {"bar": "missed, with differences between layers 0.32 V off, where 0.25 was allowed and predicting no change gives 0.44, and two of three measured positive shifts not reproduced", "least_change_taken_as_resolved": "0.75 V"}}}, "limits": "There is no silicon channel, gate metal or fixed charge, and the layer was put at the interface by hand. The potentials have no explicit long-range electrostatics. PET-MAD's energies favour large dipoles more than r²SCAN's do, so it probably exaggerates differences between layers. The slab's free faces can set its gap. The melt's height is fixed by an assumed volume for each oxide, which the added thickness mostly repeats.", "caution": "Some of these results are doubtful; see the notes after them.", "zero_of_the_shifts": "The blank only adds HfO₂ to HfO₂, which should shift nothing, yet its vacuum step lies 0.26 ± 0.05 V from that of the stack with no layer, for an unknown cause. So the zero of these shifts is unsure by about that much, and those from the blank were mostly more negative than the measured ones.", "cells": 124, "threshold_shift_V": {"mean": -1.025, "standard_error": 0.08}, "added_thickness_angstrom": {"mean": 3.452, "standard_error": 0.027}, "slab_gap_r2SCAN_plus_HSE06_opening_eV": {"mean": 4.556, "standard_error": 0.043}, "energy_per_cation_from_crystalline_oxide_eV": {"mean": -0.959, "standard_error": 0.032}, "single_cells_shifts_V": [0.7, -0.15, -1.64, -2.35, -0.96, -0.69, -0.8, -3.23, -2.06, -1.28, -0.69, -1.03, -1.97, -2.39, -2.07, -1.59, -0.65, 0.21, -0.24, -1.3, -1.58, -0.96, -1.39, -1.96, -0.78, -0.83, -1.76, -1.94, -2.0, -1.23, -0.48, -1.1, -0.86, -1.73, -0.2, -2.27, -0.96, -0.25, 0.71, -0.86, -0.06, 0.02, -1.87, -1.89, -2.31, 0.17, -0.01, 0.84, 0.47, -2.72, 0.31, -0.92, -1.7, -1.03, 0.21, -0.86, -2.07, 0.6, -1.56, -1.94, -1.11, -0.37, -1.18, -0.29, -1.18, -1.11, -2.02, -0.72, -0.98, -0.95, 0.64, 0.8, -1.75, 0.6, -1.55, -0.06, -1.79, -0.72, -0.26, -1.64, -1.33, -1.13, -1.73, -3.15, -0.59, -0.82, -1.97, -2.27, -1.17, -1.4, -1.02, -1.1, -0.16, -0.18, -2.23, 0.39, -1.34, -1.82, -2.18, -0.09, 0.02, -0.77, -0.77, -0.15, -1.89, -1.51, -0.82, -2.21, -1.88, -0.99, -1.89, -0.76, -0.34, -1.23, -1.18, -0.67, -1.78, 0.43, -0.59, -0.2, -2.51, -1.03, -0.56, 0.06], "report": "Means over 124 cells, each ± its standard error. Learned potentials melted, quenched and relaxed them, and r²SCAN relaxed their middles further.\nLeft out: 3 because the gap was under 0.2 eV; 1 because an atom of the melt reached an outer face.\nThreshold shift from the blank: −1.03 ± 0.08 V. Single cells scatter by 0.89 V, with quartiles of −1.75, −1.02 and −0.33 V.\nThat is a dipole of −0.37 ± 0.03 D for each added cation, counted positive where the hafnia's side is positive.\nFrom the stack with no layer, the shift would be −0.77 ± 0.08 V. The check against measurements didn't settle which zero is better.\nFormal ionic charges on the same atoms, with no electronic screening, would give −1.21 ± 0.42 V from the blank.\nIn 4 of the cells, HSE06 at fixed atoms moves the shift by −0.02 ± 0.03 V. That isn't included.\nMeasured with Dy alone, in other stacks: about −0.25 V from a 1 nm cap, of which an unknown share reached the interface (Van Elshocht et al., Journal of Vacuum Science and Technology B 27, 209, 2009).\nNo measured shift was compared for Ra.\nDy: effective coordination number 4.9, with Dy–O bonds of 2.23 Å. Of its oxygens, 54% also bind Si and 50% Hf. Its depths have a standard deviation of 2.4 Å.\nRa: effective coordination number 5.9, with Ra–O bonds of 2.80 Å. Of its oxygens, 36% also bind Si and 70% Hf. Its depths have a standard deviation of 2.3 Å.\nAgainst the stack with no layer, Si–O–Si bridges change by −0.6 ± 0.2 a cell, and oxygens on just one Si by +1.2 ± 0.3. Against the blank, whose HfO₂ itself opens about two bridges, they change by +1.5 ± 0.2 and −2.9 ± 0.3.\nCells with an O–O bond: 1.\nThickness added to the stack with no layer: +3.45 ± 0.03 Å. The melt was held 3.28 Å taller, by an assumed 45.2 Å³ for each added cation with its oxygen, so this thickness mostly repeats an input.\nGap of the whole slab: 4.56 ± 0.04 eV, against 5.10 in the blank. It is r²SCAN's mean of 3.60 eV, plus the 0.96 eV that HSE06 adds in 4 of the cells.\nIn r²SCAN the highest filled state lies 94% on O, with 26% in the two unmelted outer layers. In r²SCAN the lowest empty state lies 56% on O, 19% on Hf, 12% on Ra, 9% on Si, with 33% in the two unmelted outer layers. A state's shares are as our DFT code divides it among the atoms, and another division would give other shares.\nEnergy to take in a cation from Dy₂O₃ (space group 206, relaxed in r²SCAN in VASP) and RaO (space group 225, relaxed in r²SCAN in VASP): −0.96 ± 0.03 eV. It includes what the fast quench leaves in the glass.\nThe learned potential is poor for open 4f shells, so it melted Y in place of Dy, and only the DFT relaxation tells the two apart. There Dy is trivalent, with its 4f electrons held in the core, so their levels are left out of the gap.\nr²SCAN's root mean square force on the melted atoms was 0.46 eV/Å before it relaxed them. The largest force left in a cell has a median of 0.10 eV/Å, and is at most 6.34.", "notes_on_the_results": {"known_limit": "Where our DFT code holds a lanthanide's 4f shell in the core, it uses pslibrary's PAW files with an added f projector. That projector was set by agreement with VASP, so a repeat in VASP isn't wholly independent. "}, "run_times": ["melt and quench of 2 cells with the learned potential PET-MAD, 64 runs (161 atoms): 2,037 to 5,938 s each on 4 vCPUs (AMD EPYC, Intel Xeon).", "r²SCAN relaxation in our DFT code, 127 runs (161 atoms): 320 to 2,757 s each on 16 vCPUs (AMD EPYC, Intel Xeon).", "HSE06 single point in our DFT code, 4 runs (161 atoms): 553 to 1,303 s each on 16 vCPUs (AMD EPYC, Intel Xeon)."]}